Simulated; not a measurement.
{"film": "amorphous In–Sn–Zn oxide (In:Sn:Zn = 4:1:1)", "defect": "one H in an oxygen vacancy", "method": "Plane-wave PAW DFT in our DFT code, at the one k-point (¼, ¼, ¼) and at the film's own fixed lattice. r²SCAN found the structures, with the middle of a smooth cutoff at 330 eV in the searches and then at 540 eV. HSE06, DD-PBE0 and HISS are single points at those structures, at 510 eV. DD-PBE0 has 1/ε∞ = 0.248 of exact exchange, by the film's calculated ε∞, and HISS is a double range-separated hybrid. An even number of electrons was relaxed without spin, and then tested for a lower magnetic state in r²SCAN, but in the hybrids only at saddles with a narrow gap. \"HSE06, relaxed\" is no single point, but has each structure converged again in HSE06. At each charge DFT relaxed starting structures about the site, and for a full shell that stayed there a learned potential proposed more. The lowest form at the site was taken, which needn't be the lowest in the cell. Where hops were searched, it then settled, step by step, into any lower minimum that it reaches with its electrons kept, either over less than 0.2 eV or, if that minimum is no hop away, by a way no higher than its lowest hop. Values are for the settled form unless they say otherwise. Only forms with the H on metal were searched, and a hydroxyl beside trapped electrons may lie lower, as one did by 1.1 eV in r²SCAN in a cell of amorphous SnO₂. Further electrons count as the defect's if a metal within 4.2 Å of the H has a good share of them, so their trap may be a new bond beside it. Some starts at −1 moved metals, an O or the H by 1 to 3 Å to make room for one, and how fast such a form arises is unknown. The learned potential followed up only the first round of those starts, and only where that gave a new or lower form. A formation energy has the Fermi level at the conduction edge, counts O from ½O₂ and H from ½H₂ at rest, and has Kumagai and Oba's correction for a charge's images. A level (q/q′) is the Fermi level at which those charges tie. Levels are counted from the same method's conduction edge in the perfect cell, with its atoms at rest, so a negative one is in the gap and a positive one in the band. A hop moves an O or H by over 1.5 Å to another site, or changes what an H is bonded to. It keeps any trapped electrons at every minimum and saddle on its way, and in r²SCAN has a barrier back of at least 0.15 eV. Its barrier is r²SCAN's highest saddle over the start, with no zero-point energy or correction for images. Where it has several, those within 0.1 eV of that one were tested too, and some lower ones, as where its prefactor is large. Its rate adds the waiting time over any of them that lengthens the wait by a quarter or more in some method. An untested one may still be the slowest. A rate is along that one way, and counts no time in any minimum but the start. A hop's end may fall further. A single hop may be undone, so these aren't the activation energies of diffusion. Rates are from harmonic transition-state theory with quantum modes and no thermal expansion, times Skodje and Truhlar's tunnelling factor for a parabolic barrier. A prefactor is one saddle's rate divided by exp(−barrier/kT), so it includes the zero-point energy, which the barrier leaves out. Every method's rate has r²SCAN's prefactor, in which any other mode within 15 cm⁻¹ of zero counts as 15. A site that has no such form, as one that traps nothing, has no value. A hop is a site's lowest of its sort in r²SCAN, even where the defect would sooner ionise. A site has no value where none of that sort was converged, and may have none where its search suggests a lower one, so those that have one needn't be typical. Nor has it one in a method in which the hop is shallow, with a filled level at its start or a counted saddle over the conduction edge or within 0.3 eV of it. Two sites of a cell that give the same values, as where they lead to one form, count once. Each quantity is over the sites that have it in all the methods shown, and a method that lacks over a fifth of its sites isn't shown. Sites are grouped by the metals about the vacant site, the hydroxyl's O or the hydride, and for a level about the O that was taken out.", "film's_making": "The film is modelled by 6 cubic and periodic cells of 150 atoms, with no surface and no hydrogen of their own. They're fully oxidised (In at +3, Sn at +4, Zn at +2), so no cation dopes them, and they have no carriers. A learned potential cooled each from a melt, at 30 K/ps from 1,900 to 700 K, at no pressure. Its cations began mixed at random, and cells so small can't show whether they would separate. r²SCAN relaxed the cells to zero pressure, though a cube keeps a shear stress, mostly of 1 to 2 GPa, and aged them: it put a vacancy (neutral, and +2) or a proton at each O, or a hydride beside each metal atom, relaxed, undid that and relaxed again, and kept forms that were over 0.04 eV lower with no O–O or metal–metal bond. A wider search can still find lower ones. A sputtered or ALD film isn't made so, and its structure may differ.", "known_errors": {"levels": "A random sample of defects was repeated, across some tens of amorphous oxides of In or Sn with various other cations. At the same structures, 34 r²SCAN levels differed in VASP by 0.03 eV, and 70 formation energies by 0.05 (root mean squares; 2 and 4% of the gap). From each method's conduction edge, 136 levels lay on average 0.53 eV higher in r²SCAN than in the RPA with G₀W₀'s edge, and 0.38 higher in HSE06 (20 and 14% of G₀W₀'s gap). DD-PBE0's and HISS's differed from the RPA's by 2 and 4% of it (root mean squares), though their gaps are 19 and 23% wider. None of those was a one-electron level, or that of a hydroxyl's own search. The following tests are of the same methods in amorphous In–Ga–Zn oxides, and not in this film. At 34 sites r²SCAN's search was repeated with twice the effort and another seed. Of their 60 forms, 49 kept their energy within 0.05 eV. Seven came out lower, by up to 0.4 eV (about 30% of r²SCAN's gap), and four higher, by up to 0.75. Forms in five compositions were relaxed again in cells eight times as large, in r²SCAN at the lower cutoff and with no new search. Some bare vacancies then gave their electrons to the band, and fell by 0.4 to 1.5 eV (30% of r²SCAN's gap or more), so the small cell can hold forms that a film wouldn't. They were all three neutral ones whose filled level lay within 0.3 eV of the conduction edge, three of 13 from there to 0.7, and seven of nine at +1 within 0.6, but none of 13 deeper forms. With electrons kept at the defect, 39 levels moved by 0.05 eV (root mean square; 4% of that gap), and 81 formation energies by 0.06, but 20 others, in which more than five atoms move over 0.5 Å, by 0.18 (15%). Those tests were made before starts that rearrange the film were added at −1. With about twice the starts, that form's energy then stayed within 0.05 eV at 11 of 16 sites, fell at two, by up to 0.7 eV (about half of r²SCAN's gap), and rose at three, by up to 0.5. In cells eight times as large, 20 forms with two electrons trapped beside one H were relaxed again too. Five of the nine whose filled level lay over r²SCAN's conduction edge or within 0.3 eV of it gave them to the band, but none of 11 deeper ones. With their electrons kept, their levels moved by 0.05 eV (root mean square; 3% of r²SCAN's gap).", "hops": "A random sample of defects was repeated, across some tens of amorphous oxides of In or Sn with various other cations. At the same structures, 55 r²SCAN barriers differed in VASP by 0.04 eV (root mean square; 5% of their mean). Against the RPA at the same structures, 227 barriers differed by 14% of their mean in r²SCAN, 8% in HSE06, 7% in DD-PBE0 and 18% in HISS (root mean squares). On average r²SCAN's were 7% lower, and HISS's 7% higher. The following tests are of the same methods in amorphous In–Ga–Zn oxides, and not in this film. At 34 sites r²SCAN's search was repeated with twice the effort and another seed. Of their 50 lowest barriers, 37 stayed within 0.05 eV. The rest moved by a median of 24%, and three several-fold, mostly as the defect began in another form. At the full cutoff and with opposite finite differences, 12 hops' r²SCAN prefactors moved by 0.08 of a decade (root mean square; 20%), but the harmonic approximation itself wasn't tested. Converged again in cells eight times as large, in r²SCAN at the lower cutoff, 61 barriers moved by 0.10 eV (root mean square; 12% of their mean), and most where the defect rearranges the film widely. Nine more had saddles whose filled level lay over r²SCAN's conduction edge or within 0.3 eV of it, and at least four of those ionised. Even with their electrons kept at the defect, the nine fell by 25% on average (17% in HSE06 at those structures), and two by over 75%."}, "lab_check": {"levels": "Nothing that this method gives for defects in this film has been checked against measurements. Against six measured amorphous oxides with Sn or Mg, HSE06's gaps were on average 31% too narrow, and HISS's and DD-PBE0's 12 and 15% off (root mean squares). What follows is of the same method in oxides of In, Ga and Zn alone. We found no measured thermodynamic level or formation energy of this defect in an amorphous film, so those and their trends with composition are unchecked. In crystalline ZnO, r²SCAN makes H on an O site a shallow donor, as is observed. Five of hydrogen's harmonic wavenumbers in crystalline ZnO and In₂O₃ were 5.3% from measured ones in r²SCAN (root mean square, with the stretches' anharmonicity taken out), which just misses our bar of 5%. This defect's two were 8% low and 5% high. HSE06's gap of amorphous InGaZnO₄ is 21% under measured ones, and DD-PBE0's and HISS's are 8 to 9% over.", "hops": "Nothing that this method gives for defects in this film has been checked against measurements. Against six measured amorphous oxides with Sn or Mg, HSE06's gaps were on average 31% too narrow, and HISS's and DD-PBE0's 12 and 15% off (root mean squares). What follows is of the same method in oxides of In, Ga and Zn alone. We found no measured barrier or rate that is known to be this defect's, so these values are unchecked. Models of films' anneals and transistors' drift that were built on like calculations have missed their tests against measurements."}, "density_g/cm³": 6.72, "sites": "12 in 6 cells, each chosen at random, apart from its cell's others", "mean_gap_eV": {"r²SCAN": 0.96, "HSE06": 1.97, "DD-PBE0": 2.63, "HISS": 2.87, "HSE06, relaxed": 2.05}, "sites_that_trap_no_further_electrons_in_r²SCAN,_which_alone_searched_them": 0, "other_sites_by_their_stable_charge_at_the_conduction_edge,_before_any_hop": {"r²SCAN": {"+1": 12}, "HSE06": {"+1": 12}, "DD-PBE0": {"+1": 12}, "HISS": {"+1": 12}, "HSE06, relaxed": {"+1": 10}}, "sites_whose_lowest_way_out_found_in_r²SCAN_is_to_ionise,_by_charge": {"+1": 2}, "the level (+1/−1) from the conduction edge, in eV": {"sites": 10, "mean": {"r²SCAN": 1.22, "HSE06": 1.1, "DD-PBE0": 0.81, "HISS": 0.83, "HSE06, relaxed": 1.05}, "standard_deviation": {"r²SCAN": 0.37, "HSE06": 0.36, "DD-PBE0": 0.36, "HISS": 0.37, "HSE06, relaxed": 0.37}, "least": {"r²SCAN": 0.87, "HSE06": 0.67, "DD-PBE0": 0.38, "HISS": 0.32, "HSE06, relaxed": 0.65}, "most": {"r²SCAN": 1.97, "HSE06": 1.78, "DD-PBE0": 1.49, "HISS": 1.47, "HSE06, relaxed": 1.76}, "note": "At 3 of the film's sites the form at charge −1 lies over 1 eV above another trap that its search found, and such sites raise the mean. At 9 of those 10 sites it rests on a form that is shallow in r²SCAN, with a filled level over the conduction edge or within 0.3 eV of it, and half or more of such forms ionised in a larger cell of an In–Ga–Zn oxide."}, "the level (+1/−1) from the conduction edge once each charge has made the most downhill of its lowest few hops, if any, in eV": {"sites": 12, "mean": {"r²SCAN": 1.48, "HSE06": 1.39, "DD-PBE0": 1.09, "HISS": 1.06}, "standard_deviation": {"r²SCAN": 0.34, "HSE06": 0.31, "DD-PBE0": 0.31, "HISS": 0.31}, "least": {"r²SCAN": 1.04, "HSE06": 0.91, "DD-PBE0": 0.62, "HISS": 0.58}, "most": {"r²SCAN": 1.97, "HSE06": 1.82, "DD-PBE0": 1.51, "HISS": 1.47}, "note": "At 3 of the film's sites the form at charge −1 lies over 1 eV above another trap that its search found, and such sites raise the mean. At 10 of those 12 sites it rests on a form that is shallow in r²SCAN, with a filled level over the conduction edge or within 0.3 eV of it, and half or more of such forms ionised in a larger cell of an In–Ga–Zn oxide."}, "the formation energy at charge +1, in eV": {"sites": 10, "mean": {"r²SCAN": 2.56, "HSE06": 2.48, "DD-PBE0": 2.78, "HISS": 3.08, "HSE06, relaxed": 2.51}, "standard_deviation": {"r²SCAN": 0.4, "HSE06": 0.43, "DD-PBE0": 0.43, "HISS": 0.49, "HSE06, relaxed": 0.43}, "least": {"r²SCAN": 1.96, "HSE06": 1.98, "DD-PBE0": 2.29, "HISS": 2.54, "HSE06, relaxed": 2.0}, "most": {"r²SCAN": 3.29, "HSE06": 3.19, "DD-PBE0": 3.5, "HISS": 3.93, "HSE06, relaxed": 3.21}}, "the formation energy at charge −1, in eV": {"sites": 12, "mean": {"r²SCAN": 5.06, "HSE06": 4.76, "DD-PBE0": 4.48, "HISS": 4.84, "HSE06, relaxed": 4.69}, "standard_deviation": {"r²SCAN": 0.59, "HSE06": 0.6, "DD-PBE0": 0.6, "HISS": 0.63, "HSE06, relaxed": 0.62}, "least": {"r²SCAN": 4.23, "HSE06": 3.86, "DD-PBE0": 3.56, "HISS": 3.78, "HSE06, relaxed": 3.76}, "most": {"r²SCAN": 6.17, "HSE06": 5.82, "DD-PBE0": 5.53, "HISS": 5.83, "HSE06, relaxed": 5.77}, "note": "At 3 of the film's sites the form at charge −1 lies over 1 eV above another trap that its search found, and such sites raise the mean. At 10 of those 12 sites it rests on a form that is shallow in r²SCAN, with a filled level over the conduction edge or within 0.3 eV of it, and half or more of such forms ionised in a larger cell of an In–Ga–Zn oxide."}, "the trapped electrons' Kohn–Sham level, where it's the highest filled one, at charge −1, from the conduction edge, in eV": {"sites": 12, "mean": {"r²SCAN": 0.04, "HSE06": -0.47, "DD-PBE0": -1.1, "HISS": -0.98, "HSE06, relaxed": -0.65}, "standard_deviation": {"r²SCAN": 0.36, "HSE06": 0.46, "DD-PBE0": 0.48, "HISS": 0.58, "HSE06, relaxed": 0.34}, "least": {"r²SCAN": -0.67, "HSE06": -1.34, "DD-PBE0": -1.99, "HISS": -2.02, "HSE06, relaxed": -1.41}, "most": {"r²SCAN": 0.6, "HSE06": 0.32, "DD-PBE0": -0.27, "HISS": 0.03, "HSE06, relaxed": -0.23}, "note": "It leaves out any site whose level is buried in the valence band in one of these methods, and so may be too shallow. At 10 of those 12 sites it rests on a form that is shallow in r²SCAN, with a filled level over the conduction edge or within 0.3 eV of it, and half or more of such forms ionised in a larger cell of an In–Ga–Zn oxide."}, "the energy of filling the same site's vacancy from H₂, from charge 0 to +1, for each H and with electrons at the conduction edge, in eV": {"sites": 8, "mean": {"r²SCAN": -0.81, "HSE06": -0.67, "DD-PBE0": -0.39, "HISS": -0.55}, "standard_deviation": {"r²SCAN": 0.41, "HSE06": 0.37, "DD-PBE0": 0.37, "HISS": 0.38}, "least": {"r²SCAN": -1.66, "HSE06": -1.29, "DD-PBE0": -1.03, "HISS": -1.02}, "most": {"r²SCAN": -0.14, "HSE06": 0.05, "DD-PBE0": 0.35, "HISS": 0.26}}, "the energy of filling the same site's vacancy from H₂, from charge +2 to +1, for each H and with electrons at the conduction edge, in eV": {"sites": 8, "mean": {"r²SCAN": 0.36, "HSE06": 0.23, "DD-PBE0": -0.07, "HISS": -0.24, "HSE06, relaxed": 0.18}, "standard_deviation": {"r²SCAN": 0.43, "HSE06": 0.45, "DD-PBE0": 0.45, "HISS": 0.5, "HSE06, relaxed": 0.44}, "least": {"r²SCAN": -0.11, "HSE06": -0.25, "DD-PBE0": -0.56, "HISS": -0.78, "HSE06, relaxed": -0.27}, "most": {"r²SCAN": 1.08, "HSE06": 0.98, "DD-PBE0": 0.69, "HISS": 0.61, "HSE06, relaxed": 0.94}}, "the barrier of the lowest hop found at charge +1 (from H on metal to a hydroxyl), in eV": {"sites": 8, "mean": {"r²SCAN": 0.88, "HSE06": 0.94, "DD-PBE0": 0.95, "HISS": 1.17, "HSE06, relaxed": 0.94}, "standard_deviation": {"r²SCAN": 0.38, "HSE06": 0.38, "DD-PBE0": 0.38, "HISS": 0.44, "HSE06, relaxed": 0.38}, "least": {"r²SCAN": 0.31, "HSE06": 0.28, "DD-PBE0": 0.29, "HISS": 0.31, "HSE06, relaxed": 0.27}, "most": {"r²SCAN": 1.45, "HSE06": 1.43, "DD-PBE0": 1.44, "HISS": 1.72, "HSE06, relaxed": 1.39}, "note": "In r²SCAN the defect would probably ionise first at 1 of them."}, "log10 of the rate per second of the lowest hop found at charge +1 (from H on metal to a hydroxyl), at 100 °C": {"sites": 8, "mean": {"r²SCAN": 2.6, "HSE06": 1.8, "DD-PBE0": 1.7, "HISS": -1.3, "HSE06, relaxed": 1.8}, "standard_deviation": {"r²SCAN": 4.7, "HSE06": 4.6, "DD-PBE0": 4.6, "HISS": 5.3, "HSE06, relaxed": 4.6}}, "log10 of the rate per second of the lowest hop found at charge +1 (from H on metal to a hydroxyl), at 250 °C": {"sites": 8, "mean": {"r²SCAN": 5.6, "HSE06": 5.1, "DD-PBE0": 5.0, "HISS": 2.9, "HSE06, relaxed": 5.1}, "standard_deviation": {"r²SCAN": 3.3, "HSE06": 3.2, "DD-PBE0": 3.2, "HISS": 3.8, "HSE06, relaxed": 3.2}}, "log10 of the rate per second of the lowest hop found at charge +1 (from H on metal to a hydroxyl), at 400 °C": {"sites": 8, "mean": {"r²SCAN": 7.4, "HSE06": 7.0, "DD-PBE0": 6.9, "HISS": 5.3, "HSE06, relaxed": 7.0}, "standard_deviation": {"r²SCAN": 2.5, "HSE06": 2.4, "DD-PBE0": 2.5, "HISS": 2.9, "HSE06, relaxed": 2.4}}, "the barrier of the lowest hop found at charge +1 (H moves among the metals), in eV": {"sites": 6, "mean": {"r²SCAN": 1.43, "HSE06": 1.45, "DD-PBE0": 1.45, "HISS": 1.57, "HSE06, relaxed": 1.45}, "standard_deviation": {"r²SCAN": 0.7, "HSE06": 0.72, "DD-PBE0": 0.72, "HISS": 0.73, "HSE06, relaxed": 0.72}, "least": {"r²SCAN": 0.48, "HSE06": 0.55, "DD-PBE0": 0.55, "HISS": 0.7, "HSE06, relaxed": 0.53}, "most": {"r²SCAN": 2.33, "HSE06": 2.4, "DD-PBE0": 2.4, "HISS": 2.57, "HSE06, relaxed": 2.39}, "note": "In r²SCAN the defect would probably ionise first at 1 of them."}, "log10 of the rate per second of the lowest hop found at charge +1 (H moves among the metals), at 100 °C": {"sites": 6, "mean": {"r²SCAN": -6.0, "HSE06": -6.3, "DD-PBE0": -6.3, "HISS": -7.9, "HSE06, relaxed": -6.3}, "standard_deviation": {"r²SCAN": 9.0, "HSE06": 9.2, "DD-PBE0": 9.2, "HISS": 9.4, "HSE06, relaxed": 9.2}}, "log10 of the rate per second of the lowest hop found at charge +1 (H moves among the metals), at 250 °C": {"sites": 6, "mean": {"r²SCAN": -0.5, "HSE06": -0.7, "DD-PBE0": -0.8, "HISS": -1.9, "HSE06, relaxed": -0.8}, "standard_deviation": {"r²SCAN": 6.3, "HSE06": 6.4, "DD-PBE0": 6.4, "HISS": 6.6, "HSE06, relaxed": 6.5}}, "log10 of the rate per second of the lowest hop found at charge +1 (H moves among the metals), at 400 °C": {"sites": 6, "mean": {"r²SCAN": 2.5, "HSE06": 2.3, "DD-PBE0": 2.3, "HISS": 1.4, "HSE06, relaxed": 2.3}, "standard_deviation": {"r²SCAN": 4.8, "HSE06": 4.9, "DD-PBE0": 4.9, "HISS": 5.0, "HSE06, relaxed": 5.0}}}